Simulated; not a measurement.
{"defect": "interstitial O", "place": "1.0 Å into the amorphous InGa₃Zn₂O₈ from interface 2, amorphous InGa₃Zn₂O₈ over amorphous HfO₂", "stack": "amorphous HfO₂ on amorphous InGa₃Zn₂O₈", "series": ["interstitial O in a stack of amorphous HfO₂ on amorphous InGa₃Zn₂O₈, by its depth at interface 2, amorphous InGa₃Zn₂O₈ over amorphous HfO₂"], "model": "The clean cell has 260 atoms and is 11.0 × 11.0 Å in the plane. It repeats 14 Å of amorphous InGa₃Zn₂O₈ and 12 Å of amorphous HfO₂, with no vacuum. The periodic stack has 14 Å of amorphous InGa₃Zn₂O₈ and 12 Å of amorphous HfO₂, with two abrupt interfaces and no hydrogen. Both glasses were melted and quenched together, with walls to keep their cations from mixing, on the learned potential NEP89, and then annealed on the learned potential PET-MAD, while a restraint kept the layers from polarising along the normal. This one was chosen from 8 that r²SCAN relaxed, by their energies, gaps, built-in fields and odd coordinations. It was quenched as InGaZnO₄, and Ga then replaced half of the In, evenly in depth and on the sites with fewer neighbours. r²SCAN aged it by keeping whichever of 601 local disturbances lowered it, and relaxed its atoms and its period at a fixed area. The glass rearranged on that replacement, with atoms moving by up to 2.3 Å, so a site may have other neighbours than in the InGaZnO₄ stack. It is one model of many possible local structures.", "method": "Plane-wave PAW DFT in our DFT code, with waves that fade out about a cutoff of 510 eV and end at 561, the one k-point (¼, ¼, ¼) and 0.01 eV of Gaussian smearing. The meta-GGA r²SCAN and the screened hybrid HSE06 each relaxed all the atoms, at a fixed lattice. The learned potential PET-MAD, which knows no charge, relaxed 76 starts near this site and proposed 32 forms. Rough neutral single points, and then the relaxed states' orbitals, suggested which charges could be stable with the Fermi level between about -0.2 and 4.5 eV on HSE06's scale below. No charge past ±4 was tried, nor past ±2 in a cell that differs from the clean one only by an O atom or an added H. r²SCAN relaxed the likeliest forms, and some that were built by rule, with the charge +2, +1, 0, −1 or −2. In each charge that it held, it also relaxed any new form among the lowest two that another learned potential found from those forms and 32 or more distortions. That search had two rounds, whose starts and forms are counted together, repeats included. The second had more and other distortions, and handed up to twice as many forms to r²SCAN. HSE06 relaxed the lowest of them and further starts, with the charge +2, +1, 0, −1 or −2. Each charge's lowest state was then solved again, in every functional, with a free spin and a search for lower electronic states. A charge counts only if it stays at the defect. Its periodic images are removed by this study's own solution of Komsa and Pasquarello's model, with a Gaussian charge and a fitted dipole between layers of calculated permittivity, lined up at the far atoms. As a check, HSE06 relaxed each state again in a cell of twice the area, without that search. A layer's band edges are calculated apart, in the same functional on a k-mesh, and lined up by the potential at its inner atoms. They are the bulk material's, and lack a thin layer's confinement, though a monolayer's are those of the lone sheet. A crystal's have r²SCAN's shift from spin–orbit coupling, which nothing else has, and a glass's lie in the tails of its bands. No energy has vibrations or temperature.", "known_errors": "Against 10 measured levels of dangling bonds at Si and SiC under SiO₂, HSE06 was 0.58 eV off on average (28% of the gap). That failed our check, as it did no better between like cases than predicting no change. On Si its +1/0 levels were on average 0.31 eV too low (28%), and its 0/−1 levels 0.13 eV too high (12%). On SiC those of a C adatom over a second-layer C, which may not be the measured centre, were 2.01 eV too high (62%). Against 46 measured levels of main-group defects in bulk crystals, placed in the middle of such stacks' channels, HSE06 gave a value for 43, and was 0.13 eV off on average (7% of the gap). That missed our marks, but beat predicting no change between like cases. Against 24 measured levels of transition metals placed likewise, HSE06 was 0.18 eV off on average (13% of the gap). That passed our check. Against 9 measured levels in insulators, which are less surely assigned, HSE06 gave a value for 7, and was 0.54 eV off on average (8% of the insulator's calculated gap), mostly too low. That missed our marks, but beat predicting no change between like cases. Against 36 measured valence offsets at insulators, HSE06 was 0.73 eV off on average (36% of their size), mostly too low. That missed our marks, but beat predicting no change between like cases. HSE06's isotropic hyperfine couplings were a median of 22% from 9 measured ones. That missed our marks, but beat predicting no change between like cases. A 4×4 k-mesh moved r²SCAN's formation energies of seven defects by up to 0.03 eV (about 1%) in a stack on Si that is 12 Å wide, and a Si vacancy's by 0.18 eV (about 5%) in one of 11 Å. The search for forms had one round unless the method says two, and it can miss a lower one, above all in a glass. After one round, a harder search put some charge over 0.1 eV lower in r²SCAN in 18 of 70 random defects, by 0.55 eV on average (19% of those formation energies) and up to 1.3. After two, a third round did so in 8 of 50 others, by 0.47 eV on average (23% of those formation energies) and up to 1.0. A state with fewer than two unpaired electrons had our DFT code's light search for lower electronic states, and its standard one lowered none of 180 such states. In 139 defects, VASP's r²SCAN levels on the same structures differed by 0.02 eV on average (0.8% of the first layer's HSE06 gap).", "notes": ["In charge −1 the atoms ended in different forms in HSE06 and r²SCAN, so part of their difference is one of structure.", "In HSE06's charge −1 and −2 the added atom has pushed one of the stack's own over 2 Å away. The place given is the added atom's, and the trap may lie several Å from it.", "A cell of twice the area moves HSE06's energy of charge −2 by -0.25 eV, so the values aren't converged to better than that.", "In a cell of twice the area, charge +2 relaxed to other bonds, which is part of its change there.", "A level within about 1 eV of an edge of amorphous InGa₃Zn₂O₈ may be that of a carrier which the glass traps by itself, beside the defect.", "In HSE06 the valence band of amorphous HfO₂ reaches into the gap of amorphous InGa₃Zn₂O₈, to 0.09 eV, so a level or a Fermi level under that lies in that band."], "conventions": "Edges, levels and orbitals count from each functional's own valence edge of amorphous InGa₃Zn₂O₈, where that layer comes nearest to the defect. A formation energy has the Fermi level there, and exchanges atoms with O₂ molecules. Atoms keep their numbers in the clean stack. The near atoms' places count from the defect's centre, with z across the layers. Each is at its periodic image nearest that, so a bond may cross the cell's edge. An IAO charge is an atom's charge in our DFT code's intrinsic atomic orbitals. A distortion includes any shift of whole layers against each other, which so small a cell can exaggerate.", "band_edges_eV": {"HSE06": {"amorphous InGa₃Zn₂O₈": {"valence": 0.0, "conduction": 2.86}, "amorphous HfO₂": {"valence": 0.09, "conduction": 5.65}}, "HISS": {"amorphous InGa₃Zn₂O₈": {"valence": 0.0, "conduction": 3.81}, "amorphous HfO₂": {"valence": 0.16, "conduction": 6.52}}, "TASK": {"amorphous InGa₃Zn₂O₈": {"valence": 0.0, "conduction": 2.71}, "amorphous HfO₂": {"valence": -0.06, "conduction": 5.26}}, "r²SCAN": {"amorphous InGa₃Zn₂O₈": {"valence": 0.0, "conduction": 1.71}, "amorphous HfO₂": {"valence": -0.05, "conduction": 4.4}}}, "lowest held charges as the Fermi level rises through the gap of amorphous InGa₃Zn₂O₈": {"HSE06": ["+2", "+1", "0", "−2"], "HISS": ["+2", "+1", "0", "−2"], "TASK": ["+1", "0", "−2"], "r²SCAN": ["+1", "0", "−2"]}, "charge_transition_levels": [{"charges": "+2/+1", "eV": {"HSE06": 0.17, "HISS": 0.66, "TASK": -1.02}, "against amorphous InGa₃Zn₂O₈": {"in the gap": ["HSE06", "HISS"], "under the valence edge": ["TASK"]}, "in_HSE06": {"both_charges_can_be_the_lowest": true, "mass_weighted_distortion_angstrom_root_u": 13.4, "note": "The two charges differ in their bonds, so the distortion and any relaxation energy include that rebonding, which may have a barrier.", "from the edges of amorphous InGa₃Zn₂O₈, eV": {"over_valence": 0.17, "under_conduction": 2.69}, "from the edges of amorphous HfO₂, eV": {"over_valence": 0.08, "under_conduction": 5.48}, "eV in a cell of twice the area": 0.3}}, {"charges": "+1/0", "eV": {"HSE06": 1.03, "HISS": 1.42, "TASK": 0.29, "r²SCAN": 0.19}, "against amorphous InGa₃Zn₂O₈": {"in the gap": ["HSE06", "HISS", "TASK", "r²SCAN"]}, "in_HSE06": {"both_charges_can_be_the_lowest": true, "mass_weighted_distortion_angstrom_root_u": 5.2, "note": "The two charges differ in their bonds, so the distortion and any relaxation energy include that rebonding, which may have a barrier.", "from the edges of amorphous InGa₃Zn₂O₈, eV": {"over_valence": 1.03, "under_conduction": 1.83}, "from the edges of amorphous HfO₂, eV": {"over_valence": 0.94, "under_conduction": 4.62}, "at the fixed atoms of charge +1": {"vertical_level_eV": 2.67, "relaxation_energy_eV": 1.64}, "eV in a cell of twice the area": 0.93}}, {"charges": "0/−1", "eV": {"HSE06": 2.85, "HISS": 3.46, "TASK": 2.01, "r²SCAN": 1.66}, "against amorphous InGa₃Zn₂O₈": {"in the gap": ["HSE06", "HISS", "TASK", "r²SCAN"]}, "in_HSE06": {"both_charges_can_be_the_lowest": false, "mass_weighted_distortion_angstrom_root_u": 15.1, "note": "The two charges differ in their bonds, so the distortion and any relaxation energy include that rebonding, which may have a barrier.", "from the edges of amorphous InGa₃Zn₂O₈, eV": {"over_valence": 2.85, "under_conduction": 0.01}, "from the edges of amorphous HfO₂, eV": {"over_valence": 2.75, "under_conduction": 2.8}, "eV in a cell of twice the area": 2.73}}, {"charges": "0/−2", "eV": {"HSE06": 2.16, "HISS": 2.71, "TASK": 1.31, "r²SCAN": 1.2}, "against amorphous InGa₃Zn₂O₈": {"in the gap": ["HSE06", "HISS", "TASK", "r²SCAN"]}, "in_HSE06": {"both_charges_can_be_the_lowest": true, "mass_weighted_distortion_angstrom_root_u": 16.2, "note": "The two charges differ in their bonds, so the distortion and any relaxation energy include that rebonding, which may have a barrier.", "from the edges of amorphous InGa₃Zn₂O₈, eV": {"over_valence": 2.16, "under_conduction": 0.7}, "from the edges of amorphous HfO₂, eV": {"over_valence": 2.07, "under_conduction": 3.48}, "eV in a cell of twice the area": 2.04}}, {"charges": "−1/−2", "eV": {"HSE06": 1.48, "HISS": 1.95, "TASK": 0.62, "r²SCAN": 0.74}, "against amorphous InGa₃Zn₂O₈": {"in the gap": ["HSE06", "HISS", "TASK", "r²SCAN"]}, "in_HSE06": {"both_charges_can_be_the_lowest": false, "mass_weighted_distortion_angstrom_root_u": 6.4, "note": "The two charges differ in their bonds, so the distortion and any relaxation energy include that rebonding, which may have a barrier.", "from the edges of amorphous InGa₃Zn₂O₈, eV": {"over_valence": 1.48, "under_conduction": 1.38}, "from the edges of amorphous HfO₂, eV": {"over_valence": 1.39, "under_conduction": 4.17}, "at the fixed atoms of charge −1": {"vertical_level_eV": 3.49, "relaxation_energy_eV": 2.0}, "at the fixed atoms of charge −2": {"vertical_level_eV": 0.34, "relaxation_energy_eV": 1.15}, "eV in a cell of twice the area": 1.35}}], "U = E(q+1) + E(q−1) − 2E(q), in eV, by q": {"+1": {"HSE06": 0.86, "HISS": 0.76, "TASK": 1.31}, "0": {"HSE06": 1.81, "HISS": 2.04, "TASK": 1.73, "r²SCAN": 1.47}, "−1": {"HSE06": -1.36, "HISS": -1.52, "TASK": -1.4, "r²SCAN": -0.92}}, "charge_states": [{"charge": "+2", "formation_energy_eV": {"HSE06": -0.66, "HISS": -1.67}, "in_HSE06": {"net_spin_moment_mu_B": 0, "atoms": [{"atom": "O261", "bonds_angstrom": {"O98": 1.388, "O110": 1.43, "In38": 2.39, "Hf169": 2.537}, "bond_angles_degrees": [101.9, 105.8, 106.2, 107.1, 116.6, 118.3], "iao_charge": -0.02}, {"atom": "Ga13", "bonds_angstrom": {"O102": 1.827, "O231": 1.894, "O222": 1.921, "O206": 1.935, "O107": 2.114}, "iao_charge": 1.02, "iao_charge_in_the_clean_stack": 1.02}, {"atom": "O110", "bonds_angstrom": {"O261": 1.43, "Zn53": 2.026, "Zn49": 2.209}, "bond_angles_degrees": [94.3, 100.3, 116.5], "iao_charge": -0.65, "iao_charge_in_the_clean_stack": -1.16}, {"atom": "In25", "bonds_angstrom": {"O245": 2.043, "O66": 2.077, "O240": 2.147, "O65": 2.246, "O69": 2.401}, "iao_charge": 1.25, "iao_charge_in_the_clean_stack": 1.24}, {"atom": "O116", "bonds_angstrom": {"Ga30": 1.875, "Zn56": 1.975, "In37": 2.08}, "bond_angles_degrees": [100.5, 111.6, 135.3], "iao_charge": -0.93, "iao_charge_in_the_clean_stack": -0.9}, {"atom": "In32", "bonds_angstrom": {"O230": 2.09, "O93": 2.151, "O75": 2.25, "O70": 2.277, "O192": 2.342, "O233": 2.381}, "iao_charge": 1.22, "iao_charge_in_the_clean_stack": 1.19}, {"atom": "O231", "bonds_angstrom": {"Ga13": 1.894, "Zn44": 1.931, "In24": 2.236}, "bond_angles_degrees": [90.9, 106.4, 123.3], "iao_charge": -0.96, "iao_charge_in_the_clean_stack": -0.94}, {"atom": "In38", "bonds_angstrom": {"O203": 2.083, "O134": 2.152, "O123": 2.168, "O228": 2.214, "O133": 2.24, "O261": 2.39}, "iao_charge": 1.23, "iao_charge_in_the_clean_stack": 1.2}], "new_bonds_angstrom": {"In25–O69": 2.4, "In38–O261": 2.39, "In39–O204": 2.5, "Zn43–O98": 2.23, "Zn49–O215": 2.04, "Zn52–O220": 2.09, "O98–O261": 1.39, "O110–O261": 1.43, "Hf169–O261": 2.54}, "broken_bonds_angstrom": {"Ga13–O110": 3.04, "In25–O116": 2.86, "In32–O231": 2.84, "In38–O98": 3.07, "In39–O181": 2.82, "Ga40–O123": 2.93, "Zn43–O69": 3.25, "Zn44–O110": 2.56, "Zn49–O98": 2.59, "Zn52–O96": 2.78, "O98–Hf169": 3.23}, "largest_move_of_a_host_atom_angstrom": {"within 5 Å": 1.09, "beyond": 0.8}, "included_correction_for_periodic_images_eV": 0.29, "near_atoms_angstrom": {"O261": [0.5, -0.26, 0.26], "O98": [-0.02, -1.49, -0.12], "O110": [1.85, -0.51, 0.68], "Hf169": [0.13, 1.34, -1.67], "In38": [-0.99, 0.6, 1.91], "O62": [-1.01, 2.22, -0.09], "O133": [-2.43, -0.48, 0.57], "O94": [1.25, -0.31, -2.31], "O86": [-1.35, 0.11, -2.45], "O134": [0.73, 1.88, 2.0], "O228": [-0.45, -1.44, 2.56], "Hf148": [-0.32, -1.84, -2.32], "O186": [1.75, 2.26, -0.88], "Zn43": [-1.65, -2.29, 1.17], "Zn53": [2.7, -1.0, -1.09], "Zn49": [1.29, -2.2, 2.0], "Zn44": [2.62, 1.92, 0.83], "O203": [-2.69, 1.79, 2.13], "O123": [-1.35, 0.43, 4.04], "O233": [-4.09, 2.06, -0.09], "O231": [4.37, 1.26, 1.31], "O107": [-5.0, -0.31, -0.02], "O102": [4.26, -2.31, 1.34], "Ga13": [4.73, -0.57, 1.65], "O230": [3.42, 3.73, 0.39], "O206": [3.92, -0.22, 3.37], "O222": [-4.59, -0.41, 2.58], "O75": [-3.33, 4.27, 0.98], "O69": [-2.74, -2.32, 4.23], "O245": [-0.57, -4.13, 4.12], "In24": [4.67, 1.75, 3.47], "O192": [5.1, 3.2, -1.52], "In32": [5.49, 3.8, 0.71], "O93": [-5.21, 3.41, 2.8], "O240": [-3.26, -5.36, 3.11], "In25": [-2.39, -4.59, 4.92], "O70": [4.91, -5.15, 1.52], "Zn56": [-4.44, 3.09, 5.74], "O65": [-1.44, 4.91, 6.29], "O66": [-3.59, -3.8, 6.41], "In37": [-5.33, 5.46, 3.55], "O116": [-4.81, 5.01, 5.51], "Ga30": [5.49, 5.43, 7.2]}}, "change of HSE06's formation energy in a cell of twice the area, eV": -0.02}, {"charge": "+1", "formation_energy_eV": {"HSE06": -0.49, "HISS": -1.01, "r²SCAN": 0.21}, "in_HSE06": {"net_spin_moment_mu_B": 1, "atoms": [{"atom": "O261", "bonds_angstrom": {"O98": 1.291, "In38": 2.231, "Hf169": 2.268}, "bond_angles_degrees": [117.1, 118.0, 120.7], "iao_charge": -0.2}, {"atom": "O98", "bonds_angstrom": {"O261": 1.291, "Hf148": 2.312}, "bond_angles_degrees": [109.4], "iao_charge": -0.26, "iao_charge_in_the_clean_stack": -0.99}, {"atom": "In38", "bonds_angstrom": {"O203": 2.069, "O123": 2.173, "O134": 2.191, "O228": 2.207, "O261": 2.231, "O133": 2.34}, "iao_charge": 1.23, "iao_charge_in_the_clean_stack": 1.2}, {"atom": "Ga40", "bonds_angstrom": {"O68": 1.801, "O134": 1.849, "O77": 1.856, "O122": 1.984}, "bond_angles_degrees": [87.8, 99.1, 109.0, 111.3, 123.7, 125.8], "iao_charge": 1.09, "iao_charge_in_the_clean_stack": 1.1}, {"atom": "O123", "bonds_angstrom": {"Ga16": 1.787, "Ga22": 1.837, "In38": 2.173}, "bond_angles_degrees": [100.1, 128.5, 130.7], "iao_charge": -0.8, "iao_charge_in_the_clean_stack": -0.78}, {"atom": "Hf169", "bonds_angstrom": {"O244": 1.947, "O186": 2.004, "O86": 2.083, "O94": 2.098, "O62": 2.17, "O261": 2.268}, "iao_charge": 1.54, "iao_charge_in_the_clean_stack": 1.53}], "new_bonds_angstrom": {"In38–O261": 2.23, "Zn49–O215": 2.21, "O98–O261": 1.29, "Hf169–O261": 2.27}, "broken_bonds_angstrom": {"In38–O98": 3.06, "Ga40–O123": 2.82, "O98–Hf169": 3.13}, "largest_move_of_a_host_atom_angstrom": {"within 5 Å": 0.92, "beyond": 0.37}, "hirshfeld_spins": {"O98": 0.47, "O261": 0.43}, "hyperfine_couplings_MHz": [{"atom": "O98", "isotope": "O-17", "isotropic": -46.3, "principal_values": [-226.0, 41.8, 45.4]}, {"atom": "O261", "isotope": "O-17", "isotropic": -45.5, "principal_values": [-208.1, 33.9, 37.6]}, {"atom": "O74", "isotope": "O-17", "isotropic": -4.1, "principal_values": [-8.8, -1.9, -1.8]}, {"atom": "O62", "isotope": "O-17", "isotropic": -2.9, "principal_values": [-6.3, -1.4, -1.1]}], "localised_orbitals": [{"eV": 2.1, "spin": "down", "filling": 0.0, "share_on_the_near_atoms": 0.94, "largest_shares": {"O98": 0.44, "O261": 0.4}}], "included_correction_for_periodic_images_eV": 0.04, "near_atoms_angstrom": {"O261": [-0.02, -0.08, 0.06], "O98": [0.07, -1.35, -0.11], "Hf169": [0.11, 1.35, -1.7], "In38": [-1.07, 0.66, 1.89], "O62": [-1.01, 2.28, -0.09], "O94": [1.24, -0.3, -2.33], "O133": [-2.58, -0.65, 0.68], "O110": [2.64, -0.45, 0.82], "O86": [-1.36, 0.1, -2.49], "O134": [0.74, 1.9, 1.99], "O228": [-0.3, -1.31, 2.54], "O186": [1.77, 2.18, -0.94], "Zn49": [1.45, -1.84, 1.81], "Hf148": [-0.31, -1.85, -2.34], "Zn53": [2.74, -0.81, -1.06], "Zn44": [2.6, 1.73, 0.79], "Zn43": [-1.85, -2.35, 1.72], "O203": [-2.82, 1.71, 2.17], "O244": [-0.21, 2.78, -2.97], "O123": [-1.29, 0.54, 4.05], "Ga40": [1.21, 1.82, 3.77], "Ga22": [-1.18, -1.27, 4.29], "O68": [1.4, 0.28, 4.69], "O77": [2.8, 2.77, 3.7], "Ga16": [-1.73, 1.84, 5.19], "O122": [0.11, 2.49, 5.29]}}, "change of HSE06's formation energy in a cell of twice the area, eV": 0.11}, {"charge": "0", "formation_energy_eV": {"HSE06": 0.55, "HISS": 0.41, "r²SCAN": 0.4}, "in_HSE06": {"net_spin_moment_mu_B": 0, "atoms": [{"atom": "O261", "bonds_angstrom": {"O98": 1.426, "Hf169": 2.122, "In38": 2.13}, "bond_angles_degrees": [118.6, 119.2, 120.0], "iao_charge": -0.45}, {"atom": "In38", "bonds_angstrom": {"O203": 2.104, "O261": 2.13, "O134": 2.216, "O228": 2.236, "O123": 2.238, "O133": 2.324, "O62": 2.478}, "iao_charge": 1.23, "iao_charge_in_the_clean_stack": 1.2}, {"atom": "O98", "bonds_angstrom": {"O261": 1.426, "Zn49": 2.056, "Hf148": 2.19}, "bond_angles_degrees": [100.2, 104.9, 151.6], "iao_charge": -0.6, "iao_charge_in_the_clean_stack": -0.99}, {"atom": "Ga40", "bonds_angstrom": {"O68": 1.803, "O134": 1.841, "O77": 1.874, "O122": 1.992}, "bond_angles_degrees": [88.1, 97.6, 106.5, 108.7, 127.0, 127.6], "iao_charge": 1.09, "iao_charge_in_the_clean_stack": 1.1}, {"atom": "O123", "bonds_angstrom": {"Ga16": 1.792, "Ga22": 1.841, "In38": 2.238}, "bond_angles_degrees": [99.2, 127.6, 131.3], "iao_charge": -0.8, "iao_charge_in_the_clean_stack": -0.78}, {"atom": "Hf169", "bonds_angstrom": {"O244": 1.987, "O186": 2.006, "O94": 2.086, "O86": 2.106, "O261": 2.122, "O62": 2.187}, "iao_charge": 1.54, "iao_charge_in_the_clean_stack": 1.53}], "new_bonds_angstrom": {"In38–O261": 2.13, "O98–O261": 1.43, "Hf169–O261": 2.12}, "broken_bonds_angstrom": {"In38–O98": 3.09, "Ga40–O123": 2.65, "O98–Hf169": 3.09}, "largest_move_of_a_host_atom_angstrom": {"within 5 Å": 0.98, "beyond": 0.24}, "localised_orbitals": [{"eV": 0.11, "spin": "both", "filling": 1.0, "share_on_the_near_atoms": 0.71, "largest_shares": {"O98": 0.28, "O261": 0.27}}], "included_correction_for_periodic_images_eV": 0.0, "near_atoms_angstrom": {"O261": [0.0, 0.0, 0.0], "O98": [0.26, -1.39, -0.18], "Hf169": [0.14, 1.33, -1.65], "In38": [-1.04, 0.65, 1.74], "O62": [-1.0, 2.33, -0.08], "Zn49": [1.4, -1.77, 1.49], "O94": [1.27, -0.26, -2.4], "O133": [-2.61, -0.7, 0.69], "O228": [-0.24, -1.3, 2.5], "O110": [2.72, -0.37, 0.79], "O134": [0.76, 1.93, 1.97], "O86": [-1.36, 0.12, -2.52], "Hf148": [-0.32, -1.81, -2.25], "Zn53": [2.68, -0.82, -1.07], "O186": [1.82, 2.2, -0.98], "Zn44": [2.61, 1.73, 0.78], "Zn43": [-1.79, -2.33, 1.67], "O203": [-2.81, 1.69, 2.17], "O244": [-0.22, 2.78, -2.96], "O123": [-1.19, 0.59, 3.98], "Ga40": [1.16, 1.79, 3.76], "Ga22": [-1.09, -1.22, 4.23], "O68": [1.42, 0.28, 4.7], "O77": [2.77, 2.76, 3.72], "Ga16": [-1.72, 1.84, 5.16], "O122": [0.12, 2.5, 5.3]}}, "change of HSE06's formation energy in a cell of twice the area, eV": 0.0, "higher_forms_without_the_electronic_search": {"r²SCAN": [{"eV_higher": 0.37, "net_spin_moment_mu_B": 0, "new_bonds_angstrom": {"In38–O261": 2.14, "Zn53–O98": 2.2, "O98–O99": 1.49, "O106–Hf162": 2.37, "Hf148–O261": 2.31, "Hf169–O261": 2.05}, "broken_bonds_angstrom": {"In38–O98": 4.23, "O98–Hf169": 3.82}}, {"eV_higher": 0.53, "net_spin_moment_mu_B": 0, "new_bonds_angstrom": {"O86–O261": 1.48, "Hf157–O261": 2.26, "Hf169–O261": 2.2}}, {"eV_higher": 1.27, "net_spin_moment_mu_B": 0, "new_bonds_angstrom": {"In38–O261": 2.12, "O62–O261": 1.46, "Hf169–O261": 2.08}, "broken_bonds_angstrom": {"In38–O62": 2.96, "In38–O98": 3.03, "Ga40–O123": 2.78}}, {"eV_higher": 1.43, "net_spin_moment_mu_B": 0, "new_bonds_angstrom": {"Ga7–O261": 1.87, "Ga10–O231": 2.02, "Ga10–O261": 2.01, "Ga36–O133": 2.25, "Zn43–O245": 2.27, "O133–O261": 1.49}, "broken_bonds_angstrom": {"Ga7–O133": 2.83, "Ga10–O133": 2.69, "Zn43–O181": 3.12, "Zn44–O231": 2.49, "Zn50–O96": 2.68, "O67–Hf145": 3.23}}]}}, {"charge": "−1", "formation_energy_eV": {"HSE06": 3.39, "HISS": 3.87, "r²SCAN": 2.06}, "in_HSE06": {"net_spin_moment_mu_B": 1, "atoms": [{"atom": "O261", "bonds_angstrom": {"Hf169": 2.043, "In38": 2.132, "Hf148": 2.332}, "bond_angles_degrees": [89.1, 107.1, 140.7], "iao_charge": -0.91}, {"atom": "O98", "bonds_angstrom": {"Zn46": 1.916, "Zn49": 2.018, "Hf148": 2.093}, "bond_angles_degrees": [98.0, 110.8, 144.0], "iao_charge": -0.83, "iao_charge_in_the_clean_stack": -0.99}, {"atom": "O99", "bonds_angstrom": {"Hf162": 2.003, "Hf148": 2.044}, "bond_angles_degrees": [155.0], "iao_charge": -0.67, "iao_charge_in_the_clean_stack": -0.94}, {"atom": "In38", "bonds_angstrom": {"O261": 2.132, "O203": 2.159, "O133": 2.209, "O134": 2.226, "O228": 2.229, "O62": 2.315, "O123": 2.475}, "iao_charge": 1.21, "iao_charge_in_the_clean_stack": 1.2}, {"atom": "Zn46", "bonds_angstrom": {"O98": 1.916, "O238": 1.926, "O96": 1.991, "O81": 2.01}, "bond_angles_degrees": [86.1, 88.6, 93.3, 115.2, 131.2, 134.7], "iao_charge": 1.49, "iao_charge_in_the_clean_stack": 1.48}, {"atom": "Hf169", "bonds_angstrom": {"O186": 2.003, "O244": 2.035, "O261": 2.043, "O94": 2.076, "O86": 2.1, "O62": 2.198}, "iao_charge": 1.51, "iao_charge_in_the_clean_stack": 1.53}], "new_bonds_angstrom": {"In38–O261": 2.13, "Zn46–O98": 1.92, "Hf148–O261": 2.33, "Hf169–O261": 2.04}, "broken_bonds_angstrom": {"In38–O98": 3.88, "Zn46–O99": 3.0, "O98–Hf169": 4.31}, "largest_move_of_a_host_atom_angstrom": {"within 5 Å": 2.3, "beyond": 0.29}, "hirshfeld_spins": {"O98": 0.56, "O99": 0.36}, "hyperfine_couplings_MHz": [{"atom": "O98", "isotope": "O-17", "isotropic": -62.7, "principal_values": [-257.1, 34.2, 35.0]}, {"atom": "O99", "isotope": "O-17", "isotropic": -97.9, "principal_values": [-221.3, -36.6, -35.7]}, {"atom": "Hf162", "isotope": "Hf-177", "isotropic": 18.5, "principal_values": [15.6, 16.2, 23.8]}, {"atom": "O81", "isotope": "O-17", "isotropic": -4.5, "principal_values": [-9.4, -2.1, -2.0]}], "localised_orbitals": [{"eV": 3.2, "spin": "down", "filling": 0.0, "share_on_the_near_atoms": 0.53, "largest_shares": {"O98": 0.49, "O99": 0.31}}], "included_correction_for_periodic_images_eV": 0.07, "near_atoms_angstrom": {"O261": [0.01, -0.19, -0.29], "In38": [-1.03, 0.55, 1.42], "Hf169": [0.16, 1.35, -1.62], "Zn49": [1.17, -1.73, 0.97], "O62": [-1.1, 2.31, -0.08], "Hf148": [-0.28, -1.66, -2.08], "O134": [0.74, 1.83, 1.86], "O228": [-0.26, -1.32, 2.36], "O98": [0.01, -2.75, -0.33], "O110": [2.68, -0.47, 0.63], "O133": [-2.67, -0.71, 0.63], "O94": [1.34, -0.11, -2.49], "O86": [-1.35, 0.25, -2.58], "O186": [1.77, 2.34, -0.96], "Zn44": [2.54, 1.68, 0.73], "Zn53": [2.78, -0.78, -1.26], "Zn43": [-1.85, -2.42, 1.71], "O99": [1.33, -2.91, -1.96], "O203": [-2.78, 1.59, 2.14], "O123": [-1.0, 0.69, 3.89], "O244": [-0.21, 2.84, -2.96], "O96": [1.96, -3.75, 1.19], "Zn46": [0.32, -4.51, 0.37], "O81": [-1.36, -4.31, 1.47], "O238": [-0.19, 4.75, -0.29], "Hf162": [2.85, -3.99, -2.69]}}, "change of HSE06's formation energy in a cell of twice the area, eV": -0.11, "higher_forms_without_the_electronic_search": {"r²SCAN": [{"eV_higher": 0.06, "net_spin_moment_mu_B": 1, "new_bonds_angstrom": {"In38–O261": 2.14, "Zn46–O98": 1.91, "Hf148–O261": 2.34, "Hf169–O261": 2.04}, "broken_bonds_angstrom": {"In38–O98": 3.86, "Zn46–O99": 2.99, "O98–Hf169": 4.3}}]}}, {"charge": "−2", "formation_energy_eV": {"HSE06": 4.88, "HISS": 5.82, "r²SCAN": 2.81}, "in_HSE06": {"net_spin_moment_mu_B": 0, "atoms": [{"atom": "O261", "bonds_angstrom": {"Hf169": 2.021, "In38": 2.128, "Hf148": 2.26}, "bond_angles_degrees": [92.6, 109.1, 136.1], "iao_charge": -0.88}, {"atom": "In38", "bonds_angstrom": {"O261": 2.128, "O203": 2.162, "O228": 2.21, "O133": 2.219, "O134": 2.225, "O62": 2.314}, "iao_charge": 1.2, "iao_charge_in_the_clean_stack": 1.2}, {"atom": "O98", "bonds_angstrom": {"Zn46": 1.903, "Zn49": 1.994, "Zn43": 2.033, "Hf148": 2.076}, "bond_angles_degrees": [95.5, 96.2, 99.2, 104.2, 120.5, 132.5], "iao_charge": -1.16, "iao_charge_in_the_clean_stack": -0.99}, {"atom": "Zn46", "bonds_angstrom": {"O98": 1.903, "O238": 1.944, "O96": 2.011, "O81": 2.035}, "bond_angles_degrees": [82.9, 90.4, 90.8, 112.7, 125.2, 142.8], "iao_charge": 1.49, "iao_charge_in_the_clean_stack": 1.48}, {"atom": "O99", "bonds_angstrom": {"Hf162": 1.93, "Hf148": 2.02}, "bond_angles_degrees": [155.7], "iao_charge": -0.79, "iao_charge_in_the_clean_stack": -0.94}, {"atom": "Hf169", "bonds_angstrom": {"O186": 2.004, "O261": 2.021, "O244": 2.03, "O94": 2.065, "O86": 2.094, "O62": 2.235}, "iao_charge": 1.5, "iao_charge_in_the_clean_stack": 1.53}], "new_bonds_angstrom": {"In38–O261": 2.13, "Zn43–O98": 2.03, "Zn46–O98": 1.9, "Hf148–O261": 2.26, "Hf169–O261": 2.02, "Hf178–O242": 2.61}, "broken_bonds_angstrom": {"In38–O98": 3.51, "Zn46–O99": 2.77, "O98–Hf169": 4.29}, "largest_move_of_a_host_atom_angstrom": {"within 5 Å": 2.16, "beyond": 0.28}, "included_correction_for_periodic_images_eV": 0.24, "near_atoms_angstrom": {"O261": [0.05, -0.12, -0.3], "In38": [-1.01, 0.58, 1.4], "Hf169": [0.18, 1.36, -1.67], "Zn49": [1.16, -1.72, 0.97], "Hf148": [-0.28, -1.69, -1.9], "O62": [-1.07, 2.35, -0.1], "O98": [-0.35, -2.56, -0.01], "O228": [-0.18, -1.2, 2.4], "O134": [0.76, 1.85, 1.85], "O110": [2.68, -0.45, 0.64], "O133": [-2.66, -0.66, 0.58], "O94": [1.35, -0.13, -2.5], "O86": [-1.37, 0.27, -2.56], "O186": [1.78, 2.36, -0.98], "Zn44": [2.54, 1.68, 0.71], "Zn53": [2.78, -0.78, -1.24], "Zn43": [-1.68, -2.41, 1.52], "O99": [1.28, -2.97, -1.9], "O203": [-2.77, 1.6, 2.15], "O244": [-0.23, 2.85, -2.98], "O96": [1.89, -3.73, 1.15], "Zn46": [0.21, -4.36, 0.25], "O238": [-0.16, 4.81, -0.31], "O81": [-1.39, -4.41, 1.51], "Hf162": [2.76, -3.95, -2.67]}}, "change of HSE06's formation energy in a cell of twice the area, eV": -0.25, "higher_forms_without_the_electronic_search": {"HSE06": [{"eV_higher": 0.25, "net_spin_moment_mu_B": 0, "new_bonds_angstrom": {"Ga31–O261": 1.91, "In32–O233": 2.17, "Hf150–O207": 2.62, "Hf157–O261": 2.15, "Hf169–O261": 2.17}, "broken_bonds_angstrom": {"Ga6–O93": 2.57, "In32–O75": 2.64, "O125–Hf155": 2.96, "Hf151–O207": 3.01}}], "r²SCAN": [{"eV_higher": 0.19, "net_spin_moment_mu_B": 0, "new_bonds_angstrom": {"Ga31–O261": 1.91, "In32–O233": 2.19, "Hf150–O207": 2.61, "Hf157–O261": 2.14, "Hf169–O261": 2.16}, "broken_bonds_angstrom": {"O67–Hf145": 3.08, "O125–Hf155": 2.91, "Hf151–O207": 2.96}}, {"eV_higher": 0.29, "net_spin_moment_mu_B": 0, "new_bonds_angstrom": {"Ga31–O261": 1.88, "In32–O233": 2.07, "Hf150–O207": 2.43, "Hf152–O261": 2.18, "Hf157–O261": 2.17, "Hf177–O200": 2.38}, "broken_bonds_angstrom": {"Ga6–O93": 2.66, "In32–O75": 2.8, "In32–O192": 2.65, "Hf151–O207": 3.27, "Hf177–O232": 2.99}}]}}], "charges_tried_and_not_held": {"r²SCAN": {"+2": "a hole lay in the stack's own filled states, wholly or in part"}}, "agreement_of_the_functionals": {"formation_energies_of_one_sign": "4 of 5"}, "run_times": ["r²SCAN relaxation in our DFT code, 23 runs (260 to 261 atoms): 227 to 1,492 s each on 16 vCPUs (AMD EPYC, AMD EPYC 9755, Intel Xeon, Intel Xeon 6975P-C, Intel Xeon Platinum 8488C).", "search of the defect's forms with the learned potential PET-MAD, 2 runs (261 atoms): 300 to 314 s each on 16 vCPUs (Intel Xeon).", "r²SCAN single point with a search for lower states in our DFT code, 5 runs (260 to 261 atoms): 201 to 557 s each on 32 vCPUs (AMD EPYC, AMD EPYC 9755, Intel Xeon).", "r²SCAN rough single points on the proposed forms in our DFT code, 5 runs (261 atoms): 188 to 528 s each on 16 vCPUs (AMD EPYC, Intel Xeon, Intel Xeon 6975P-C).", "relaxations with a learned potential, and not DFT, 8 runs (261 atoms): 8 to 17 s each on one shared H100.", "HSE06 relaxation in our DFT code, 9 runs (260 to 261 atoms): 355 to 4,827 s each on 32 vCPUs (AMD EPYC, AMD EPYC 9755, Intel Xeon).", "HSE06 single point with a search for lower states in our DFT code, 6 runs (260 to 261 atoms): 1,134 to 4,914 s each on 32 vCPUs (AMD EPYC, Intel Xeon).", "HISS single point with a search for lower states in our DFT code, 6 runs (260 to 261 atoms): 1,514 to 2,353 s each on 32 vCPUs (AMD EPYC, AMD EPYC 9755, Intel Xeon).", "TASK single point with a search for lower states in our DFT code, 6 runs (260 to 261 atoms): 174 to 417 s each on 32 vCPUs (AMD EPYC, Intel Xeon).", "HSE06 single point with a search for lower states in our DFT code, 4 runs (261 atoms): 65 to 270 s each on one H100.", "HSE06 relaxation in our DFT code (520 atoms): 54 s on one H200.", "HSE06 relaxation in our DFT code, 5 runs (521 atoms): 66 to 167 s each on one H100."]}